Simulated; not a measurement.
{"material": "amorphous SiO₂/largely crystalline HfO₂ with an oxide layer of Gd, at 10.9×10¹⁴ cations/cm²", "family": "thinner and thicker dipole layers between amorphous silica and largely crystalline hafnia", "design": {"dopant": "Gd", "codopant": null, "share": 50, "cations": 12}, "added_cations_1e14_per_cm2": {"Gd": 10.88}, "method": "Learned potentials made this structure. NEP89 quenched the two films, and PET-MAD relaxed them, and then, with every mass set to 25 u, melted the middle of the stack at 5000 K, held it at 3200 K for 4.5 ps, cooled it to 1400 K in 9 ps and then to 100 K, and relaxed it. r²SCAN in VASP at 420 eV (PAW, Γ point, dipole correction) then relaxed it for up to 12 steps, towards 0.12 eV/Å. Atoms tagged 0 stayed where the potentials put them, and those tagged 2 moved as one body. A threshold shift is the vacuum step of a blank, which is the same stack with a layer of HfO₂, less this stack's. The learned potential is poor for open 4f shells, so it melted Y in place of Gd, and only the DFT relaxation tells the two apart. There Gd is trivalent, with its 4f electrons held in the core, so their levels are left out of the gap. Our DFT code has no PAW file of Eu, Gd or Yb with 4f in the core, so VASP calculated these cells. The undoped ones are our DFT code's. The blank's layer has as many cations as this one. What HSE06 adds to the blank is taken from a blank with eight. No cell was tested for whether bonds still join the silica to the hafnia.", "check_against_measurements": "At this dose the method failed its check. With La, Al and Y, mean shifts from the blank were 0.37 V off, where predicting no shift gives 0.29, though the three came out in the measured order. From the stack with no layer, which wasn't the check's zero, they were 0.20 V off. The measured values were interpolated or scaled from other doses, and the other elements and quantities are unchecked at this one. Measured with Gd alone, in other stacks: about −0.35 V from a cap of unknown dose, though +0.11 V without the gate's silicon overlayer (Caraveo-Frescas et al., Applied Physics Letters, 2012).", "limits": "There is no silicon channel, gate metal or fixed charge, and the layer was put at the interface by hand. The potentials have no explicit long-range electrostatics. PET-MAD's energies favour large dipoles more than r²SCAN's do, so it probably exaggerates differences between layers. The slab's free faces can set its gap. The melt's height is fixed by an assumed volume for each oxide, which the added thickness mostly repeats.", "note": "This is one small glass. Its step scatters from glass to glass by 0.6 to 1.2 V, depending on the layer, so only the mean of many is a prediction. A state's shares are of its weight inside VASP's PAW spheres, and another division would give other shares.", "zero_of_the_shifts": "The blank only adds HfO₂ to HfO₂, which should shift nothing, yet its vacuum step lies 0.41 ± 0.05 V from that of the stack with no layer, for an unknown cause. So the zero of these shifts is unsure by about that much, and those from the blank were mostly more negative than the measured ones.", "threshold_shift_of_all_cells_V": {"mean": -0.701, "standard_error": 0.078, "cells": 128, "mean_from_the_stack_with_no_layer": -0.291}, "r2SCAN": {"vacuum_step_hafnia_less_silica_eV": 0.147, "slab_gap_eV": 3.872, "highest_filled_state_shares": {"O": 0.93, "Si": 0.0, "Hf": 0.06, "Gd": 0.01}, "lowest_empty_state_shares": {"O": 0.49, "Si": 0.27, "Hf": 0.01, "Gd": 0.22}, "threshold_shift_V": -1.398, "largest_force_left_eV_per_angstrom": 0.197, "dopants": {"Gd": {"effective_coordination_number": 5.54, "oxygen_bond_angstrom": 2.294, "share_of_its_oxygens_on_Si": 0.29, "share_of_its_oxygens_on_Hf": 0.59}}, "Si_O_Si_bridges": 44, "oxygens_on_one_Si": 8, "O_O_bonds": 0}, "structure_from_the_learned_potentials": {"cell_angstrom": [10.5, 10.5, 30.0], "elements": "O O O O Si O O Si Si Si O O Si O O O O Si Si O O O O O Si Si O Si O O O O O Si Si Si O Si Si Si Si O O O O O O Si O O O O O O O O O O Si Si Si O O Si O O Si O O O Si O O O Hf O O Hf O O O Hf O O Hf O Hf Hf O O O O Hf Hf Hf O O O Hf Hf O O O O O O O Hf Hf Hf Hf O O Hf Hf O O O O Hf O O Hf Hf O Hf O Hf O O O Hf O O O O O O Hf O O O O O O Gd O Gd Gd Gd O O O O Gd O Gd O Gd O Gd Gd O O O O Gd O Gd O Gd O O O", "tags": "010010111110011101101110100110101000000001110010011010100001000001101110212112121222212221121112211222222211111112221111121121121212121222221211111111111111111111111111111111", "positions_angstrom": [[6.782, 2.084, 7.266], [1.327, 6.806, 10.476], [2.41, 1.189, 8.063], [6.141, 0.869, 5.026], [4.221, 6.027, 12.83], [6.708, 7.78, 6.294], [7.069, 5.743, 9.975], [10.49, 0.9, 11.269], [0.238, 5.844, 9.593], [5.944, 0.394, 13.697], [2.31, 3.37, 11.913], [4.824, 8.987, 5.147], [7.979, 6.825, 6.713], [4.565, 2.073, 11.688], [4.602, 6.244, 9.588], [0.117, 7.237, 12.984], [10.348, 5.186, 7.948], [2.525, 0.298, 9.475], [8.036, 7.034, 9.508], [9.706, 1.882, 7.668], [1.482, 0.838, 10.618], [4.63, 9.96, 14.042], [9.436, 6.653, 10.161], [5.014, 4.557, 7.463], [5.23, 0.848, 10.866], [10.426, 5.354, 6.332], [1.465, 5.712, 5.881], [0.738, 3.779, 11.832], [2.15, 9.292, 9.069], [2.702, 5.34, 8.158], [0.393, 4.452, 10.419], [10.083, 3.88, 5.776], [10.306, 2.436, 11.816], [9.359, 0.531, 8.503], [7.016, 2.098, 5.653], [4.957, 0.007, 5.754], [5.346, 5.989, 5.204], [6.513, 0.741, 8.123], [1.21, 9.049, 7.786], [5.143, 7.518, 5.814], [9.977, 2.309, 6.122], [6.835, 8.064, 10.074], [10.1, 0.12, 12.626], [4.772, 6.124, 14.338], [9.336, 6.486, 5.837], [7.905, 10.429, 8.141], [3.962, 0.129, 10.175], [2.366, 6.455, 7.031], [0.948, 1.643, 5.787], [6.092, 0.162, 12.038], [6.171, 1.228, 9.621], [7.331, 5.355, 6.902], [2.652, 6.292, 12.658], [8.602, 1.874, 5.313], [3.935, 3.695, 9.81], [1.222, 7.476, 7.577], [6.362, 3.542, 5.253], [3.753, 7.246, 6.677], [2.174, 0.802, 6.467], [5.861, 6.766, 10.449], [5.979, 4.816, 6.183], [10.334, 9.829, 8.062], [5.356, 10.391, 7.352], [4.13, 4.898, 8.779], [1.809, 9.721, 6.439], [5.256, 7.014, 11.967], [3.825, 3.439, 11.397], [3.577, 0.885, 5.647], [9.414, 0.721, 10.094], [4.605, 4.529, 12.309], [1.482, 7.385, 12.071], [8.545, 7.534, 8.032], [7.694, 5.355, 23.147], [0.633, 4.608, 20.1], [2.442, 6.474, 23.444], [4.252, 2.127, 18.702], [6.763, 5.555, 16.552], [9.444, 1.223, 23.445], [2.167, 1.064, 21.315], [7.692, 7.882, 22.955], [7.882, 9.435, 17.621], [4.192, 3.891, 24.544], [4.184, 2.634, 22.961], [5.942, 7.847, 24.907], [2.442, 1.226, 23.445], [1.475, 8.687, 20.491], [5.944, 6.473, 23.439], [4.192, 9.14, 24.542], [2.445, 5.04, 24.974], [3.017, 0.598, 16.405], [9.403, 6.658, 21.324], [0.689, 7.881, 22.958], [7.704, 7.654, 20.747], [0.38, 10.231, 20.064], [4.043, 1.504, 20.544], [5.946, 5.039, 24.968], [0.69, 2.632, 22.963], [3.03, 7.843, 16.57], [7.648, 7.53, 17.163], [5.943, 1.224, 23.444], [9.443, 2.596, 24.916], [2.44, 7.848, 24.913], [5.942, 10.288, 24.97], [2.444, 10.29, 24.972], [4.192, 0.109, 23.152], [7.692, 2.631, 22.96], [5.919, 1.336, 21.301], [4.513, 8.349, 20.804], [7.705, 0.501, 20.7], [0.941, 2.771, 20.817], [3.654, 5.108, 19.982], [0.783, 5.591, 15.954], [4.378, 7.504, 19.062], [0.692, 9.136, 24.542], [7.693, 9.136, 24.541], [9.443, 10.286, 24.972], [5.298, 4.878, 18.985], [2.683, 6.453, 21.239], [7.708, 1.507, 19.011], [7.555, 0.822, 17.14], [6.415, 9.267, 20.681], [7.693, 0.106, 23.154], [4.473, 2.02, 16.802], [0.606, 4.766, 17.924], [9.442, 7.845, 24.91], [0.746, 6.833, 20.549], [2.714, 5.333, 18.323], [7.694, 3.89, 24.54], [5.786, 7.985, 16.456], [9.442, 5.039, 24.97], [2.939, 3.369, 20.65], [0.693, 3.888, 24.547], [0.342, 6.772, 18.615], [5.942, 2.599, 24.912], [5.899, 6.794, 21.307], [0.693, 0.105, 23.152], [0.695, 5.354, 23.154], [2.441, 2.598, 24.917], [9.445, 6.472, 23.44], [4.184, 7.884, 22.958], [9.58, 1.274, 21.274], [4.192, 5.357, 23.153], [9.0, 9.374, 20.4], [9.302, 4.156, 17.774], [9.273, 7.524, 15.975], [9.496, 5.798, 14.411], [4.0, 10.091, 19.845], [0.815, 1.092, 16.904], [6.271, 4.002, 14.916], [9.346, 8.96, 14.007], [8.349, 3.916, 14.295], [7.876, 7.27, 13.807], [1.486, 3.188, 16.977], [0.697, 1.659, 19.207], [4.197, 9.344, 17.598], [5.855, 1.89, 14.249], [2.315, 10.297, 14.077], [6.511, 2.767, 16.797], [9.582, 2.13, 14.059], [7.693, 6.714, 18.973], [5.966, 8.07, 14.242], [4.435, 6.114, 17.058], [0.564, 9.77, 18.144], [4.101, 3.83, 15.814], [2.081, 8.846, 12.382], [1.218, 1.865, 14.541], [7.267, 4.249, 18.289], [7.264, 10.053, 14.246], [1.988, 3.915, 15.05], [0.683, 9.532, 15.203], [0.872, 7.959, 16.815], [9.186, 1.221, 16.002], [0.407, 4.366, 13.293], [5.626, 0.346, 16.861]]}, "structure_after_r2SCAN": {"cell_angstrom": [10.5, 10.5, 30.0], "elements": "O O O O Si O O Si Si Si O O Si O O O O Si Si O O O O O Si Si O Si O O O O O Si Si Si O Si Si Si Si O O O O O O Si O O O O O O O O O O Si Si Si O O Si O O Si O O O Si O O O Hf O O Hf O O O Hf O O Hf O Hf Hf O O O O Hf Hf Hf O O O Hf Hf O O O O O O O Hf Hf Hf Hf O O Hf Hf O O O O Hf O O Hf Hf O Hf O Hf O O O Hf O O O O O O Hf O O O O O O Gd O Gd Gd Gd O O O O Gd O Gd O Gd O Gd Gd O O O O Gd O Gd O Gd O O O", "tags": "010010111110011101101110100110101000000001110010011010100001000001101110212112121222212221121112211222222211111112221111121121121212121222221211111111111111111111111111111111", "positions_angstrom": [[6.782, 2.084, 7.266], [1.416, 6.659, 10.37], [2.41, 1.189, 8.063], [6.141, 0.869, 5.026], [4.327, 5.869, 12.764], [6.708, 7.78, 6.294], [7.121, 5.714, 9.928], [10.576, 0.786, 11.211], [0.246, 5.776, 9.57], [6.056, 0.144, 13.582], [2.353, 3.309, 11.729], [4.824, 8.987, 5.147], [7.979, 6.825, 6.713], [4.536, 1.931, 11.642], [4.633, 6.231, 9.573], [0.281, 7.065, 12.903], [10.348, 5.186, 7.948], [2.604, 0.241, 9.44], [8.082, 7.024, 9.515], [9.706, 1.882, 7.668], [1.57, 0.758, 10.578], [4.809, 9.609, 13.795], [9.494, 6.664, 10.144], [5.014, 4.557, 7.463], [5.292, 0.769, 10.82], [10.426, 5.354, 6.332], [1.465, 5.712, 5.881], [0.774, 3.668, 11.734], [2.207, 9.25, 9.02], [2.702, 5.34, 8.158], [0.328, 4.367, 10.364], [10.083, 3.88, 5.776], [10.379, 2.316, 11.718], [9.359, 0.531, 8.503], [7.016, 2.098, 5.653], [4.957, 0.007, 5.754], [5.346, 5.989, 5.204], [6.513, 0.741, 8.123], [1.21, 9.049, 7.786], [5.143, 7.518, 5.814], [9.977, 2.309, 6.122], [6.872, 8.041, 10.075], [10.226, -0.038, 12.532], [4.89, 5.87, 14.262], [9.336, 6.486, 5.837], [7.905, 10.429, 8.141], [4.061, 0.024, 10.082], [2.366, 6.455, 7.031], [0.948, 1.643, 5.787], [6.232, 0.101, 11.919], [6.188, 1.277, 9.594], [7.331, 5.355, 6.902], [2.778, 6.151, 12.546], [8.602, 1.874, 5.313], [4.022, 3.628, 9.73], [1.222, 7.476, 7.577], [6.362, 3.542, 5.253], [3.753, 7.246, 6.677], [2.174, 0.802, 6.467], [5.912, 6.727, 10.42], [5.979, 4.816, 6.183], [10.334, 9.829, 8.062], [5.356, 10.391, 7.352], [4.13, 4.898, 8.779], [1.809, 9.721, 6.439], [5.368, 6.88, 11.951], [3.878, 3.324, 11.302], [3.577, 0.885, 5.647], [9.444, 0.651, 10.084], [4.704, 4.379, 12.21], [1.601, 7.238, 11.958], [8.545, 7.534, 8.032], [8.068, 4.727, 22.77], [0.883, 4.104, 19.742], [2.816, 5.846, 23.066], [4.614, 1.509, 18.383], [7.153, 5.26, 16.2], [9.818, 0.594, 23.068], [2.512, 0.543, 20.932], [8.066, 7.253, 22.578], [8.151, 9.079, 17.493], [4.566, 3.262, 24.166], [4.558, 2.006, 22.583], [6.316, 7.219, 24.529], [2.816, 0.597, 23.068], [1.878, 8.19, 20.262], [6.318, 5.845, 23.061], [4.565, 8.511, 24.164], [2.819, 4.412, 24.596], [3.322, 0.326, 16.05], [9.765, 6.071, 20.99], [1.063, 7.252, 22.58], [8.123, 7.137, 20.453], [0.841, 9.768, 19.853], [4.434, 1.025, 20.255], [6.319, 4.41, 24.59], [1.064, 2.003, 22.585], [3.406, 7.523, 16.248], [7.95, 7.167, 16.993], [6.317, 0.595, 23.066], [9.817, 1.967, 24.538], [2.814, 7.219, 24.536], [6.316, 9.659, 24.593], [2.817, 9.661, 24.594], [4.566, -0.52, 22.774], [8.066, 2.003, 22.582], [6.318, 0.761, 20.946], [4.952, 7.85, 20.532], [8.097, -0.045, 20.304], [1.325, 2.324, 20.493], [4.019, 4.65, 19.649], [1.134, 5.319, 15.742], [4.654, 7.016, 18.829], [1.066, 8.508, 24.165], [8.067, 8.507, 24.163], [9.817, 9.658, 24.594], [5.606, 4.386, 18.578], [2.98, 5.851, 20.945], [8.067, 1.126, 18.708], [7.806, 0.414, 16.869], [6.83, 8.724, 20.336], [8.067, -0.522, 22.776], [4.813, 1.658, 16.448], [0.889, 4.407, 17.643], [9.816, 7.216, 24.532], [1.11, 6.378, 20.276], [2.98, 4.955, 18.086], [8.068, 3.261, 24.163], [6.086, 7.659, 16.406], [9.816, 4.41, 24.592], [3.3, 2.889, 20.285], [1.067, 3.259, 24.169], [0.63, 6.377, 18.365], [6.316, 1.97, 24.534], [6.297, 6.238, 20.957], [1.067, -0.524, 22.775], [1.069, 4.725, 22.776], [2.815, 1.97, 24.54], [9.819, 5.844, 23.063], [4.558, 7.255, 22.58], [9.931, 0.697, 20.944], [4.566, 4.729, 22.775], [9.446, 8.829, 20.079], [9.608, 3.874, 17.113], [9.562, 7.287, 15.839], [9.617, 5.528, 14.362], [4.393, 9.597, 19.674], [1.131, 0.709, 16.679], [6.45, 3.761, 14.63], [9.556, 8.787, 13.978], [8.466, 3.634, 13.919], [8.068, 7.086, 13.71], [1.783, 2.853, 16.722], [0.963, 1.238, 18.928], [4.399, 9.054, 17.419], [5.726, 1.59, 14.188], [2.549, 10.122, 13.838], [6.852, 2.38, 16.468], [9.79, 1.908, 13.975], [8.055, 6.194, 18.69], [6.139, 7.825, 14.222], [4.72, 5.762, 16.804], [1.26, 9.36, 17.95], [4.386, 3.546, 15.682], [2.221, 8.7, 12.113], [1.471, 1.634, 14.277], [7.66, 3.82, 17.994], [7.42, 9.906, 14.121], [2.303, 3.659, 14.811], [1.006, 9.269, 15.038], [1.256, 7.571, 16.555], [9.461, 0.695, 15.762], [0.55, 4.199, 13.219], [5.912, -0.065, 16.518]]}, "run_times": ["melt and quench of 2 cells with the learned potential PET-MAD, 64 runs (174 atoms): 2,160 to 6,438 s each on 4 vCPUs (AMD EPYC, Intel Xeon).", "r²SCAN relaxation in VASP, 128 runs (174 atoms): 1,332 to 7,507 s each on 16 vCPUs (AMD EPYC, Intel Xeon).", "HSE06 single point in VASP, 4 runs (174 atoms): 1,498 to 1,744 s each on 16 vCPUs (AMD EPYC)."]}